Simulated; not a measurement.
{"formula": "VRuRh", "space_group": "P6_3/mmc", "property": "magnetic ground state among collinear orders", "method": {"name": "r²SCAN", "program": "dft", "known_error": "On metals of V to Ni other than oxides and halides in our tests, it told rightly whether a magnet has a net moment or is an antiferromagnet in 82 of 96, made strong magnets' net moments 14% too large on average, and gave moments to 13 of 22 that have no magnetic order. Its competing phases and elements may have used any of our builds. Put on one zero, their energies agreed within 0.13 meV per atom in nine of ten, but about one magnetic run in fifty ended in another state."}, "structure": {"cell": {"a": 4.197, "c": 5.294}, "sites": [["V", "2c", "1/3", "2/3", 0.25], ["Ru", "2a", 0, 0, 0], ["Rh", "2d", "1/3", "2/3", 0.75]], "relaxed_in": "r²SCAN", "starting_structure": "a calculated one from the Alexandria database"}, "values": {"magnetic_order": "none", "kind_of_order_is_decided_in_this_method": true, "net_moment_μB_per_formula_unit": 0.0}, "ground_state": {"method": "r²SCAN", "program": "dft", "energy_above_hull_meV_per_atom": 37}, "notes_on_the_results": {"notes": ["No lower state came from starting with parallel or opposed spins."]}}